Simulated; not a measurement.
{"property": "binding energies and charge levels of a defect pair", "host": "rutile TiO₂", "formula": "TiO2", "space_group": "P4_2/mnm", "defect": "a vacancy of O next to an interstitial H", "symbol": "v_O–H_i", "method": "The defects' values and the gaps are calculated by DFT, and not measured. The main ones are the hybrid HSE06's, with r²SCAN's beside them where those were obtained. The program is the DFT code (and for some runs version 0.2.0), a plane-wave PAW code, at 420 eV, with one mean-value k-point in each supercell. In every functional the cell is held at r²SCAN's lattice, and the host's sites and the distances between them are r²SCAN's. At each charge r²SCAN relaxed many starts in the small cell (sites, bonds made or broken, spins and random moves), and the best of those in the main cell. HSE06 then relaxed the best few at the charges that might be stable, with further starts where a carrier might settle on one atom. Charged cells have Kumagai and Oba's correction (Phys. Rev. B 89, 195205), by our own code, with the static permittivity. Band edges are the perfect crystal's in the same functional, a hybrid's from a coarse mesh plus r²SCAN's change to a fine one, and they aren't shifted to the measured gap. As a check of the size, r²SCAN's lowest structures were relaxed again in the large cell. There is no spin–orbit coupling, dispersion term or vibrational energy. Each run's spin is collinear and fixed. Open shells with no net spin were tried only on dangling bonds in a covalent crystal, or where some moments had turned over by themselves. Holes on separate anions were mostly tried only with parallel spins, so their net spin is undecided.", "known_error": "Against 60 measured levels of pairs, most of them in Si and none a deep one in an oxide, this method's HSE06 missed by 0.09 eV on average and by at most 0.42, so close levels or spins may be in the wrong order, and 14 of the 60 came out metastable or at or beyond a band's edge. Against 18 measured binding energies HSE06 missed by 0.21 eV on average and by at most 0.74, nearly always binding too strongly. Other functionals' values weren't checked against measurements. Levels in wide-gap oxides and nitrides are probably less sure, since they move with the share of exact exchange. The large cell moved about 95% of r²SCAN's levels and bindings by 0.09 eV or less, though it tends to move a layered host's further. Searching 61 defects again, with three times the random moves, found a lower state in HSE06 for 5 of them, by 0.2 to 0.5 eV, and at 7 of 183 stable charges.", "definitions": "The two parts are nearest neighbours of their kinds of site, and an interstitial lies beside its partner or on an atom beside it. A binding energy is the separate parts' energy less the pair's, so it's positive where they attract. At a fixed charge the parts share it in the cheapest way that their counted states allow, which may leave a hole (h⁺) or an electron (e⁻) to the crystal. At a given Fermi level each has its own stable charge, and electrons come and go at that level. A neutral defect is the lowest of its neutral state and its charged ones with their carriers given to the crystal, at the band's edge or self-trapped. Each charge has the lowest sites, shape and spin that were found for it, so a level may join states on unlike sites. Levels are thermodynamic. Stable charges, structures and unlabelled values are HSE06's. A level at or just beyond an edge is of a localised state, and may lie inside the real gap, above all where HSE06's is too narrow. Another functional's values are for the same charges, from its own valence band, and may lie outside its own gap. They're left out where no such state was obtained in it, or its lowest isn't counted. A state isn't counted if a carrier has over 30% of its weight spread on the far half of the atoms, so shallow, hydrogen-like levels are missing, and such a donor or acceptor shows as charged across the gap. Nor is one in which the host breaks down at an extreme charge, by joining its anions with more holes than the parts bring or by further atoms leaving their sites, though most that have a milder charge's shape do count, as do most pairs with v_O at +2. Such states weren't searched in full. A state's energy is its cell's less the perfect cell's, with its electrons exchanged at the valence band's top and no reservoir for its atoms. Its nearest atoms are in Å from its middle. An atom's moment is the spin in its share of the cell, which can be a neighbour's dangling bond's. A small v is a vacancy.", "notes_with_values_in_HSE06_unless_they_name_another_method": ["Some of these results are doubtful; see the notes after them."], "band_gap_eV": {"HSE06": 3.38, "r2SCAN": 2.22}, "binding_energies": {"at_fixed_charge": [{"reaction": "v_O(+2) + H_i(+1) → v_O–H_i(+3)", "binding_eV": {"HSE06": -0.04, "r2SCAN": -0.02, "r2SCAN_in_the_large_cell": 0.02}}, {"reaction": "v_O(+1) + H_i(0) → v_O–H_i(+1)", "binding_eV": {"HSE06": 0.81}}, {"reaction": "v_O(0) + H_i(0) → v_O–H_i(0)", "binding_eV": {"HSE06": 0.8}}], "by_fermi_level_in_HSE06": [{"fermi_level": "the host's own trapped hole's", "reaction": "v_O(+2) + H_i(+1) → v_O–H_i(+3)", "binding_eV": {"HSE06": -0.04}}, {"fermi_level": "mid-gap", "reaction": "v_O(+2) + H_i(+1) → v_O–H_i(+3)", "binding_eV": {"HSE06": -0.04}}, {"fermi_level": "the host's own trapped electron's", "reaction": "v_O(0) + H_i(0) → v_O–H_i(0)", "binding_eV": {"HSE06": 0.8}}], "between_neutral_defects_in_HSE06": {"binding_eV": {"HSE06": 0.8}, "with_their_carriers_in_the_crystal": []}}, "stable_charges_in_HSE06": [3, 1, 0], "charge_transition_levels": [{"transition": "(+3/+1)", "above_valence_band_eV": {"HSE06": 2.66, "r2SCAN": 1.84, "r2SCAN_in_the_large_cell": 1.95}, "below_conduction_band_in_HSE06_eV": 0.72}, {"transition": "(+1/0)", "above_valence_band_eV": {"HSE06": 3.18}, "below_conduction_band_in_HSE06_eV": 0.2}], "levels_of_metastable_charges_between": [{"transition": "(+3/+2)", "above_valence_band_eV": {"HSE06": 3.01}, "below_conduction_band_in_HSE06_eV": 0.37}, {"transition": "(+2/+1)", "above_valence_band_eV": {"HSE06": 2.31}, "below_conduction_band_in_HSE06_eV": 1.07}], "parts_alone": {"v_O": {"stable_charges_in_HSE06": [2, 1, 0], "charge_transition_levels": [{"transition": "(+2/+1)", "above_valence_band_eV": {"HSE06": 3.02}, "below_conduction_band_in_HSE06_eV": 0.37}, {"transition": "(+1/0)", "above_valence_band_eV": {"HSE06": 3.17}, "below_conduction_band_in_HSE06_eV": 0.22}]}, "H_i": {"stable_charges_in_HSE06": [1, 0], "charge_transition_levels": [{"transition": "(+1/0)", "above_valence_band_eV": {"HSE06": 3.16}, "below_conduction_band_in_HSE06_eV": 0.22}]}}, "states": [{"method": "HSE06", "charge": 3, "stable_for_fermi_levels_eV": [0.0, 2.66], "net_spin_μB": 0, "structure": "One H lies between the sites, with 1 O at 0.98 Å. A 3-fold site of O is empty, 2.34 Å from the H.", "energy_eV": {"HSE06": 544.509}, "of_which_Kumagai_Oba_correction_eV": 0.033, "nearest_atoms": ["H 0.61 -0.65 -0.76", "O -0.03 -1.39 -0.68", "O 1.56 1.07 -0.67", "O 2.20 -1.15 -2.19", "Ti -1.65 -0.44 2.42", "O 2.22 -1.17 0.76", "Ti 1.01 2.24 0.75", "Ti -1.80 -0.34 -0.92", "O -0.69 0.63 -2.19", "O -2.28 -1.03 0.74", "Ti 0.89 -2.66 -2.28", "Ti 0.84 -2.65 0.84", "Ti 3.23 -0.27 -0.71", "O -0.14 2.87 2.18", "O 1.62 1.12 2.19", "O -0.13 2.89 -0.67"], "next_state_found": {"method": "HSE06", "higher_by_eV": {"HSE06": 0.1}, "net_spin_μB": 0, "structure": "One H lies between the sites, with 1 O at 0.98 Å. A 3-fold site of O is empty, 2.17 Å from the H."}}, {"method": "HSE06", "charge": 2, "stable_for_fermi_levels_eV": null, "net_spin_μB": 1, "structure": "One H lies between the sites, with 1 O at 0.98 Å. A 3-fold site of O is empty, 2.35 Å from the H. Its largest moments, in μB, are 0.70 on Ti.", "energy_eV": {"HSE06": 547.524}, "of_which_Kumagai_Oba_correction_eV": 0.008}, {"method": "HSE06", "charge": 1, "stable_for_fermi_levels_eV": [2.66, 3.18], "net_spin_μB": 0, "structure": "One H lies on a 3-fold site of O, with 3 Ti at 2.08 to 2.15 Å and 1 O at 2.46 Å.", "energy_eV": {"HSE06": 549.836}, "of_which_Kumagai_Oba_correction_eV": -0.046, "nearest_atoms": ["H -0.01 -0.01 0.00", "Ti -0.98 -0.98 1.56", "Ti -0.98 -0.97 -1.56", "Ti 1.52 1.51 0.00", "O -1.75 -1.74 0.00"], "next_state_found": {"method": "HSE06", "higher_by_eV": {"HSE06": 0.83}, "net_spin_μB": 2, "structure": "One H lies between the sites, with 1 O at 0.97 Å. A 3-fold site of O is empty, 2.34 Å from the H. Its largest moments, in μB, are 0.74 on Ti and 0.69 on Ti."}}, {"method": "HSE06", "charge": 0, "stable_for_fermi_levels_eV": [3.18, 3.38], "net_spin_μB": 1, "structure": "One H lies on a 3-fold site of O, with 3 Ti at 2.07 to 2.17 Å and 1 O at 2.45 Å. Its largest moments, in μB, are 0.73 on Ti.", "energy_eV": {"HSE06": 553.017}, "of_which_Kumagai_Oba_correction_eV": 0, "nearest_atoms": ["H -0.01 -0.01 0.00", "Ti -1.00 -0.95 -1.56", "Ti -0.97 -0.98 1.56", "Ti 1.52 1.52 0.00", "O -1.74 -1.74 0.00", "Ti 3.71 -0.88 -1.47"], "next_state_found": {"method": "HSE06", "higher_by_eV": {"HSE06": 0.14}, "net_spin_μB": 1, "structure": "One H lies on a 3-fold site of O, with 3 Ti at 2.09 to 2.10 Å and 1 O at 2.45 Å. Its largest moments, in μB, are 0.74 on Ti."}}], "search": {"charges_tried": [-1, 0, 1, 2, 3], "r2SCAN_relaxations_in_the_small_cell": 278, "r2SCAN_relaxations_in_the_main_cell": 13, "HSE06_relaxations": 17}, "host_crystal": {"lattice": "relaxed in r²SCAN", "primitive_cell_Å": ["0.0000 0.0000 2.9535", "4.5969 0.0000 0.0000", "0.0000 4.5969 0.0000"], "atoms_Å": ["Ti 0.0000 0.0000 0.0000", "Ti 2.2985 2.2985 1.4767", "O 1.4004 1.4004 0.0000", "O 3.1965 3.1965 0.0000", "O 0.8980 3.6989 1.4767", "O 3.6989 0.8980 1.4767"], "static_permittivity_in_r2SCAN_xx_yy_zz": ["taken as 300, since a polar vibration is very soft", "taken as 300, since a polar vibration is very soft", "taken as 300, since a polar vibration is very soft"], "supercells": {"small": {"atoms": 78, "nearest_image_Å": 9.7}, "main": {"atoms": 144, "nearest_image_Å": 12.8, "matrix": [[3, 0, 2], [-3, 2, 0], [-3, 0, 2]], "k_point": [0.23, -0.23, 0.25]}, "large": {"atoms": 324, "nearest_image_Å": 16.4}}}, "notes_on_the_results": {"notes_with_values_in_HSE06_unless_they_name_another_method": ["This host has a very soft polar vibration, so its defects' energies depend more than most on the cell and the lattice.", "v_O–H_i(+3) moves, in r²SCAN, by -0.21 eV in the large cell, so its energy isn't converged with the size.", "v_O–H_i(+1) is simply that atom on the vacancy's site.", "v_O–H_i(0) is simply that atom on the vacancy's site.", "In HSE06 the host traps a hole by itself, 0.20 eV from the band's edge, so a further one that a defect holds no more than 0.05 eV deeper isn't counted.", "In HSE06 the host traps an electron by itself, 0.10 eV from the band's edge, so a further one that a defect holds no more than 0.05 eV deeper isn't counted."]}, "run_times": ["search of many r²SCAN relaxations, four at a time, in the small cell, 10 runs (77 to 79 atoms): 544 to 1,281 s each on 16 vCPUs (AMD EPYC).", "r²SCAN relaxation, in the main cell, 14 runs: 44 to 180 s each on 8 vCPUs (AMD EPYC).", "HSE06 band edges, in the primitive cell (6 atoms): 9 s on 32 vCPUs (AMD EPYC).", "r²SCAN band edges, in the primitive cell, 2 runs (6 atoms): 6 to 11 s each on 32 vCPUs (AMD EPYC).", "HSE06 relaxation, in the main cell, 18 runs: 6 to 29 s each on one H100.", "r²SCAN relaxation, in the large cell: 66 s on 32 vCPUs (AMD EPYC).", "r²SCAN relaxation, in the large cell, 2 runs: 7 to 8 s each on one H100."]}